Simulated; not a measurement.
{"formula": "Li6Sb2S7", "space_group": "C2/m", "property": "relaxed structure and formation energy", "method": {"name": "r²SCAN", "program": "dft", "known_error": "On compounds other than oxides and halides in our tests, it missed measured formation enthalpies by 0.06 eV per atom and volumes by 1.6% on average. Its competing phases and elements may have used any of our builds. Put on one zero, their energies agreed within 0.13 meV per atom in nine of ten, but about one magnetic run in fifty ended in another state."}, "notes": ["A learned potential took the relaxation's first steps, and DFT finished it. No distortion of lower symmetry was looked for, except any that an order of spins or orbitals brings, so the crystal may be unstable against one.", "The values with spin–orbit coupling rest on a further run, with no atom moved. All the others leave it out.", "The hull is built from a list of measured and predicted phases of these elements, in the same method. Most of those were relaxed by a learned potential and then loosely by DFT, which in a few left the potential's cell as it was.", "The states at the Fermi level are averaged over about 0.1 eV.", "A label such as Li1 counts that element's sites, in the structure's order.", "The formation energy is relative to bcc Li, rhombohedral Sb and orthorhombic S₈."], "structure": {"cell": {"a": 12.664, "b": 7.545, "c": 6.478, "beta": 109.83}, "sites": [["Li", "4i", 0.3493, 0, 0.2494], ["Li", "8j", 0.1406, 0.2197, 0.2733], ["Sb", "4i", 0.1275, 0, 0.7474], ["S", "2a", 0, 0, 0], ["S", "4e", 0.25, 0.25, 0], ["S", "4h", 0, 0.2398, 0.5], ["S", "4i", 0.2608, 0, 0.5425]], "relaxed_in": "r²SCAN", "before_relaxation": {"source": "a calculated one from the Alexandria database", "space_group": "C2/m", "cell": {"a": 12.718, "b": 7.576, "c": 6.519, "beta": 110.04}, "sites": [["Li", "4i", 0.3484, 0, 0.2495], ["Li", "8j", 0.1411, 0.2184, 0.2733], ["Sb", "4i", 0.1269, 0, 0.7466], ["S", "2a", 0, 0, 0], ["S", "4e", 0.25, 0.25, 0], ["S", "4h", 0, 0.2433, 0.5], ["S", "4i", 0.2621, 0, 0.5446]]}}, "values": {"formation_energy_eV_per_atom": -0.979, "energy_above_hull_meV_per_atom": 66, "cohesive_energy_eV_per_atom": 3.33, "band_gap_eV": 0.0, "states_at_fermi_level_per_eV_per_atom": 0.06, "unenhanced_sommerfeld_coefficient_mJ_per_K2_per_mol_of_atoms": 0.15, "density_g_per_cm3": 2.91, "volume_Å3_per_atom": 19.41, "magnetic_order": "none", "formation_energy_with_spin_orbit_eV_per_atom": -0.975, "band_gap_with_spin_orbit_eV": 0.0, "states_at_fermi_level_with_spin_orbit_per_eV_per_atom": 0.06, "dimensions_of_bonding": 3, "is_polar": false, "nearest_neighbours_Å": {"Sb–S": 2.48, "Li–S": 2.51}, "neighbours": {"Li1": "5 S (1 at 2.51, 2 at 2.52 and 2 at 2.83 Å) [LiS₅ square pyramid]", "Li2": "5 S at 2.51 to 2.67 Å [LiS₅ square pyramid]", "Sb": "6 S at 2.48 to 2.66 Å [SbS₆ octahedron]", "S1": "4 Li at 2.63 Å and 2 Sb at 2.66 Å", "S2": "4 Li (2 at 2.52 and 2 at 2.60 Å) and 2 Sb at 2.63 Å", "S3": "2 Sb at 2.59 Å and 4 Li (2 at 2.67 and 2 at 2.83 Å)", "S4": "1 Sb at 2.48 Å and 5 Li (3 at 2.51 and 2 at 2.54 Å)"}, "shortest_distances_of_other_pairs_Å": {"Li–Li": 3.17, "Li–Sb": 3.5, "Sb–Sb": 3.7}, "lowest_mixture_of_other_formulas": [{"formula": "Li3SbS4", "space_group": "Pmn2_1", "share_of_atoms": 0.533, "formation_energy_eV_per_atom": -0.995, "structure_is_from": "the Materials Project"}, {"formula": "Li3SbS3", "space_group": "Pna2_1", "share_of_atoms": 0.467, "formation_energy_eV_per_atom": -1.103, "structure_is_from": "the Materials Project"}], "energy_above_that_mixture_meV_per_atom": 66}, "notes_on_the_results": {"notes": ["Through its 5 S, Li1 shares edges with 5 Li and 3 Sb, and corners with 6 Li (Li–S–Li 100 to 180°) and 3 Sb. Through its 5 S, Li2 shares edges with 4 Li and 4 Sb, and corners with 9 Li (Li–S–Li 100 to 180°). Through its 6 S, Sb shares edges with 11 Li and 1 Sb, and corners with 3 Li and 3 Sb (Sb–S–Sb 180°).", "No other structure of this formula was found to lie lower.", "No moments survive from a start with parallel spins.", "It has no gap, as the valence and conduction bands overlap, by at least 0.43 eV.", "With spin–orbit coupling it has no gap, as the valence and conduction bands overlap by at least 0.43 eV. Without it there is none, as they overlap by at least 0.43 eV. The two overlaps come from different k-points, so a change in them needn't all be the coupling's."]}, "run_times": {"relaxation_and_ground_state": ["The learned potential PET-MAD, first guess at the structure, which DFT may not use (15 atoms): 11 s on 4 vCPUs (AMD EPYC).", "r²SCAN single point, 2 runs (15 atoms): 18 s (126 k-points, light settings) and 21 s (36 k-points, spin-polarised) on 4 vCPUs (Intel Xeon).", "r²SCAN single point, 2 runs (15 atoms): 10 s (126 k-points, spin-polarised, light settings) and 15 s (336 k-points) on 16 vCPUs (Intel Xeon).", "r²SCAN relaxation (15 atoms, 135 k-points, 5 steps): 15 s on 16 vCPUs (Intel Xeon).", "r²SCAN single point with band energies, 3 runs (15 atoms, 180 k-points): from 9 s (bands at 8 k-points) to 17 s (bands at 27 k-points) on 16 vCPUs (Intel Xeon), summing to 39 s.", "r²SCAN single point with density of states (15 atoms, 64 k-points, 512-point k-mesh for the density of states): 20 s on 16 vCPUs (Intel Xeon).", "r²SCAN+SOC single point with density of states (15 atoms, 64 k-points, 512-point k-mesh for the density of states): 33 s on 16 vCPUs (Intel Xeon).", "r²SCAN+SOC single point with band energies (15 atoms, 64 k-points, bands at 13 k-points): 26 s on 16 vCPUs (Intel Xeon).", "Together these used 45 vCPU-minutes."]}}